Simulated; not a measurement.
{"formula": "RbPbCuF6", "space_group": "Imma", "property": "effective masses", "method": {"name": "r²SCAN without spin–orbit coupling or phonons, as the bare bands' conductivity masses, averaged over each edge's carriers at 300 K", "program": "The DFT code and BoltzTraP2 26.3.1"}, "notes": ["A carrier's mass is the harmonic mean over directions.", "The distance to the next band is the least at one k-point, among the states within 0.1 eV of the edge.", "The moments are held in their order, which a real crystal may have lost at 300 K. Another order, even of nearly the same energy, can halve or double a heavy mass.", "Coordinates of k are in the reciprocal axes of the conventional cell.", "The remaining notes are on the crystal's structure and ground state.", "r²SCAN can choose the wrong magnetic order, or give one to a crystal that really has none."], "caution": "Some of these results are doubtful; see the notes after them.", "structure": {"cell": {"a": 7.374, "b": 8.026, "c": 10.106}, "sites": [["Rb", "4e", 0, 0.25, 0.5918], ["Pb", "4a", 0, 0, 0], ["Cu", "4c", 0.25, 0.25, 0.25], ["F", "4e", 0, 0.25, 0.1997], ["F", "4e", 0, 0.25, 0.871], ["F", "16j", 0.2146, 0.0852, 0.3793]], "relaxed_in": "r²SCAN", "starting_structure": "a calculated one from the Alexandria database"}, "values": {"electron_mass_mₑ": 5.1, "electron_masses_by_direction_mₑ": {"along a": 1.9, "along c": 28, "along b": 36}, "electron_density_of_states_mass_mₑ": 7.6, "effective_density_of_conduction_states_at_300_K_per_cm3": 5.2e+20, "conduction_bottom_at": "zone-boundary point k = (0.5, 0, 0.5)", "distance_to_the_next_conduction_band_of_its_spin_eV": 0.6, "hole_mass_mₑ": 2.4, "hole_masses_by_direction_mₑ": {"along b": 1.1, "along a": 4.5, "along c": 11}, "hole_density_of_states_mass_mₑ": 3.4, "effective_density_of_valence_states_at_300_K_per_cm3": 1.5e+20, "valence_top_at": "zone-boundary point k = (0.5, 0, 0.5)", "distance_to_the_next_valence_band_of_its_spin_eV": 0.57}, "ground_state": {"method": "r²SCAN", "program": "dft", "energy_above_hull_meV_per_atom": 49, "magnetic_order": "antiferromagnetic"}, "notes_on_the_results": {"notes": ["The valence band comes within 0.02 eV of its top at the zone-boundary point k = (0.5, 0, 0.5) too.", "The gap of these bands, 0.19 eV, is well under HSE06's, 1.53, but HSE06 can overstate the gaps of such compounds, so either may be the nearer.", "The remaining notes are on the crystal's structure and ground state.", "Against the structure on which the magnetic orders were first compared, the lowest one's relaxation strains the crystal by up to 1.2% and shifts atoms by up to 0.05 Å.", "Without a U, the gap in r²SCAN of a compound with moments on an open d shell can be several times too narrow."], "on_the_method": {"known_error": "We have no test on magnets or on bands as narrow as its electrons', whose masses depend strongly on the functional, and whose real carriers often hop as small polarons."}}, "run_times": {"this_property": ["r²SCAN single point with band energies, 5 runs (18 atoms, 384 k-points, spin-polarised): from 40 s (bands at 285 k-points) to 1.9 min (bands at 320 k-points) on 16 vCPUs, summing to 5.5 min.", "BoltzTraP2, band interpolation and Boltzmann transport (18 atoms, 6 bands, 569 irreducible k-points): 6 s on 4 vCPUs (Intel Xeon).", "Together these used 89 vCPU-minutes."]}}